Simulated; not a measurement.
{"formula": "ZrTeO5", "space_group": "C2/c", "property": "electric field gradients and quadrupole couplings", "method": {"name": "r²SCAN", "program": "dft", "known_error": "In our tests on 74 crystals, 83 quadrupole couplings of various elements lay typically 10% from the measured ones, and within 25% four times in five, though small ones can be far off."}, "notes": ["The gradients are for atoms at rest. Vzz is the tensor's principal value of largest size. A coupling is the size of eQVzz/h, for the isotope's tabulated quadrupole moment Q (Stone, IAEA, INDC(NDS)-0833, 2021). A site's number counts its element's sites in the structure's order.", "Spin–orbit coupling is left out, which can move the gradients at and beside Te. In our tests it moved some heavy elements' by next to nothing, and Bi's in Bi₂Se₃ by over half.", "The remaining notes are on the crystal's structure and ground state.", "The gap in r²SCAN is typically 20 to 30% too narrow, by our tests."], "caution": "Some of these results are doubtful; see the notes after them.", "structure": {"cell": {"a": 8.547, "b": 6.223, "c": 7.372, "beta": 115.44}, "sites": [["Zr", "4e", 0, 0.4632, 0.25], ["Te", "4a", 0, 0, 0], ["O", "4e", 0, 0.1014, 0.25], ["O", "8f", 0.012, 0.3028, 0.9667], ["O", "8f", 0.2407, 0.0226, 0.6251]], "relaxed_in": "r²SCAN", "starting_structure": "a guess, made by putting other elements into another crystal's structure, and relaxing or resizing it with learned potentials"}, "values": {"sites": {"Zr": {"Vzz_1e21_V_per_m2": -13.6, "asymmetry": 0.16, "isotope": "91Zr", "quadrupole_coupling_size_MHz": 58.0, "highest_NQR_line_MHz": 17.3}, "Te": {"Vzz_1e21_V_per_m2": 20.9, "asymmetry": 0.53}, "O1": {"Vzz_1e21_V_per_m2": -11.9, "asymmetry": 0.88, "Vzz_axis": "at 90° to its shortest bond (to Te)", "isotope": "17O", "quadrupole_coupling_size_MHz": 7.38, "highest_NQR_line_MHz": 1.99}, "O2": {"Vzz_1e21_V_per_m2": 11.4, "asymmetry": 0.73, "Vzz_axis": "along b (towards a neighbouring Te)", "isotope": "17O", "quadrupole_coupling_size_MHz": 7.07, "highest_NQR_line_MHz": 1.95}, "O3": {"Vzz_1e21_V_per_m2": 12.5, "asymmetry": 0.06, "Vzz_axis": "along its bonds to Te and Zr", "isotope": "17O", "quadrupole_coupling_size_MHz": 7.73, "highest_NQR_line_MHz": 2.32}}}, "ground_state": {"method": "r²SCAN", "program": "dft", "energy_above_hull_meV_per_atom": 0, "magnetic_order": "none"}, "notes_on_the_results": {"notes": ["By Löwdin's projections, O1's p orbital along the axis of Vzz holds 1.88 electrons, and the two across it 1.60 each on average; O2's p orbital along the axis of Vzz holds 1.49 electrons, and the two across it 1.78 each on average; O3's p orbital along the axis of Vzz holds 1.47 electrons, and the two across it 1.79 each on average. These counts move charge from anions to cations, so they compare only between sites with like neighbours, and to about 0.03 electron. In our tests such counts followed large changes of a gradient, but not always those of about 10%.", "Where the asymmetry is near 1, Vzz's sign and axis say little."]}, "run_times": {"this_property": ["r²SCAN single point with electric field gradients (14 atoms, 245 k-points): 7 s on 16 vCPUs (AMD EPYC).", "r²SCAN single point (14 atoms, 245 k-points): 8 s on 16 vCPUs (AMD EPYC).", "Together these used 4.0 vCPU-minutes."]}}